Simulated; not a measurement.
{"formula": "Zr2Pd2CuAuIn2", "space_group": "P-4m2", "property": "Bader charges", "method": {"name": "r²SCAN, with Bader's analysis of the density", "program": "our DFT code", "known_error": "In our tests on over 100 crystals, our DFT code's and VASP's mean charges of an element differed by 0.01 e in the median, and by about 0.3 e at most, in perchlorates, where our DFT code's match a calculation with all the electrons."}, "notes": ["Sites are numbered by element in the order of the structure's list, and are given only where an element's atoms differ by 0.05 e or more.", "A Bader charge is not an oxidation state: in a salt it's usually smaller, and in an alloy it also counts how the atoms share the space.", "Our own script averages the atoms' charges, and gives any maximum of the density on a bond between two like atoms of a non-metal or metalloid to those atoms.", "Electrons between the atoms, as in an electride, count as an atom's unless the density has a maximum there.", "The values leave out spin–orbit coupling."], "structure": {"cell": {"a": 4.619, "c": 6.699}, "sites": [["Zr", "2g", 0, 0.5, 0.2445], ["Pd", "1a", 0, 0, 0], ["Pd", "1c", 0.5, 0.5, 0.5], ["Cu", "1b", 0.5, 0.5, 0], ["Au", "1d", 0, 0, 0.5], ["In", "2g", 0, 0.5, 0.761]], "relaxed_in": "r²SCAN", "starting_structure": "a calculated one from the Open Quantum Materials Database"}, "values": {"mean_charges_e": {"Zr": 1.65, "Pd": -1.05, "Cu": -0.56, "Au": -1.15, "In": 0.25}, "charges_of_unlike_sites_e": {"Pd1": -1.11, "Pd2": -0.99}, "mean_basin_volumes_Å3": {"Zr": 14.0, "Pd": 20.3, "Cu": 16.0, "Au": 22.3, "In": 18.0}}, "ground_state": {"method": "r²SCAN", "program": "our DFT code", "energy_above_hull_meV_per_atom": 32, "magnetic_order": "none"}, "run_times": {"this_property": ["Our DFT code, r²SCAN single point with Bader charges (8 atoms, 640 k-points): 46 s on 4 vCPUs (AMD EPYC)."]}}